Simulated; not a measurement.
{"formula": "HfTaVO6", "space_group": "P4_2nm", "property": "a calculation that gave no result", "of": {"calculation": "piezoelectricity"}, "method": {"name": "piezoelectricity, for the crystal as relaxed in r²SCAN+U (U = 1 eV on V)", "program": "dft"}, "notes": ["Perturbation theory here doesn't take r²SCAN+U with spin. So this calculation moves atoms for the vibrations and the Born charges, and takes the electronic permittivity from HSE06, or failing that from PBEsol. It also repeats the whole in PBEsol, for comparison.", "The remaining notes are on the crystal's structure and ground state.", "In our tests on oxides, the gap in r²SCAN with a U missed measured ones by 0.5 eV on average, and was about as often too wide as too narrow.", "r²SCAN+U can choose the wrong magnetic order, or give one to a crystal that really has none."], "structure": {"cell": {"a": 4.733, "c": 9.319}, "sites": [["Hf", "2a", 0, 0, 0], ["Ta", "2a", 0, 0, 0.3367], ["V", "2a", 0, 0, 0.6696], ["O", "4c", 0.1913, 0.1913, 0.499], ["O", "4c", 0.1979, 0.1979, 0.1763], ["O", "4c", 0.2028, 0.2028, 0.8332]], "relaxed_in": "r²SCAN+U (U = 1 eV on V)", "starting_structure": "a calculated one from the Alexandria database"}, "ground_state": {"method": "r²SCAN+U", "program": "dft", "energy_above_hull_meV_per_atom": 25, "magnetic_order": "antiferromagnetic"}, "notes_on_the_results": {"notes": ["Under a small strain the magnetic atoms' orbitals changed their filling, so the response couldn't be followed."]}, "run_times": {"this_calculation": ["r²SCAN+U finite-difference Γ-point phonons with their ground state (36 atoms, 32 k-points, spin-polarised): 18 min on 16 vCPUs (AMD EPYC).", "r²SCAN+U single point with Berry-phase polarisation, 61 runs (36 atoms, spin-polarised): from 47 s (112 k-points) to 3.9 min (72 k-points) on 16 vCPUs, summing to 2.1 h.", "HSE06 single point (36 atoms, 12 k-points, spin-polarised): 7.3 min on 16 vCPUs (AMD EPYC).", "HSE06 DFPT permittivity and Born charges with their ground state (36 atoms, 12 k-points, further k-points of its own for the field's response, spin-polarised): 18 min on 32 vCPUs (Intel Xeon).", "Together these used 50 vCPU-hours."]}}